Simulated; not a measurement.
{"material": "Rh on H-terminated diamond(111)", "family": "contacts to diamond", "design": {"semiconductor": "diamond", "face": "(111)", "contact": "Rh", "termination": "H"}, "name": "Rh on H-terminated diamond(111)", "semiconductor": "diamond", "semiconductor_face": "(111)", "contact": "Rh", "contact_structure": "fcc", "contact_space_group": "Fm-3m", "spin": "none, so any magnetic order is left out", "terminating_element": "H", "segregated_element": null, "method": "Periodic cells of alternating semiconductor and contact, each with two interfaces and its own orientation of the contact, which takes the strain. The learned potential PET-MAD chose each cell's endings and arrangement. Our DFT code then relaxed all but the semiconductor's middle in r²SCAN (PAW, 480 eV). A barrier joins r²SCAN's Fermi level to the bulk's HSE06 band edges through the electrostatic potential in that middle, with spin–orbit coupling in the valence edge. It and the interface energy are means of the cell's two interfaces. The interface energy is against the bulk semiconductor and the strained contact, whose strain energy is the learned potential's, at the chemical potentials given, which are in the middle of any range that is left free, and against the pure element for any added atoms. That with no reservoir has each cell at the potentials that favour it least, of those that the two crystals allow. A relaxation has settled once its forces are under 0.12 eV/Å and the next step promises under 0.03 eV, or once they are under 0.35 eV/Å and two steps have gained under 0.03 eV.", "check_against_measurements": {"summary": "This method failed its comparison with measurements on such contacts. Against published hole barriers of 38 contacts on bare or terminated diamond, it was 0.62 eV off (root mean square), and 0.31 eV too high on average. The difference between two contacts or terminations was 0.66 eV off, which ties with the 0.67 eV of predicting none. Compounds and interface energies are unchecked. That comparison came before terminated faces were made to keep their order, and a rerun of most of those cases was no better. The calculated gap is 5.30 eV, against a measured 5.47 (as quoted by Baumann and Nemanich, Journal of Applied Physics 83, 2072, 1998). So these values are this method's, and aren't known to be a real contact's.", "properties": {}}, "notes": ["every interface is clean and at 0 K; the search lets the outer 3 to 4 Å of each crystal mix, which for a reactive metal can take up most or all of the contact, as that may be only 11 Å thick", "the search is short and can miss the lowest arrangement, and the barriers have no image lowering or band bending", "the k-mesh is shifted to leave out the zone's centre, so states at a band's very edge aren't sampled; a negative barrier means that the Fermi level lies in the band, and its size is rough", "VASP supplied the band edges' small steps from the k-mesh to the true extrema, and the spin–orbit shift", "each face has one terminating atom for each of its outer atoms, and the search favoured arrangements that keep that layer on it under the contact"], "electron_barrier_eV": 4.6, "hole_barrier_eV": 0.69, "hse06_band_gap_eV": 5.3, "interface_energy_J_per_m2": 1.39, "interface_energy_with_no_reservoir_J_per_m2": 1.39, "values_are": "means over the cells", "cells_without_a_result": 0, "barrier_standard_error_eV": 0.1, "barrier_standard_error_is": "from the 0.14 eV by which such a contact's cells usually scatter", "chemical_potentials_against_the_elements_eV": {"C": 0.0, "Rh": 0.0}, "cells": [{"contact_face": "(311)", "contact_strains_percent": [-2.1, -6.3], "area_angstrom2": 43.9, "formula": "C160H16Rh44", "electron_barrier_eV": 4.6, "hole_barrier_eV": 0.69, "interface_energy_J_per_m2": 1.39, "k_mesh": [6, 4, 1], "largest_force_eV_per_angstrom": 0.218, "relaxation_settled": true, "thickest_mixed_layer_angstrom": 0.0, "contact_atoms": 44, "contact_atoms_over_3.6_angstrom_from_the_semiconductors": 36, "structure_from_the_learned_potential": {"lattice_angstrom": [[5.035, 0.0, 0.0], [0.0, 8.722, 0.0], [2.195, -1.329, 37.395]], "species": ["Rh", "Rh", "Rh", "Rh", "Rh", "Rh", "Rh", "Rh", "Rh", "Rh", "Rh", "Rh", "H", "H", "H", "H", "H", "H", "H", "H", "C", "C", "C", "C", "C", "C", "C", "C", "C", "C", "C", "C", "C", "C", "C", "C", "C", "C", "C", "C", "C", "C", "C", "C", "C", "C", "C", "C", "C", "C", "C", "C", "C", "C", "C", "C", "C", "C", "C", "C", "C", "C", "C", "C", "C", "C", "C", "C", "C", "C", "C", "C", "C", "C", "C", "C", "C", "C", "C", "C", "C", "C", "C", "C", "C", "C", "C", "C", "C", "C", "C", "C", "C", "C", "C", "C", "C", "C", "C", "C", "C", "C", "C", "C", "C", "C", "C", "C", "C", "C", "C", "C", "C", "C", "C", "C", "C", "C", "C", "C", "C", "C", "C", "C", "C", "C", "C", "C", "C", "C", "C", "C", "C", "C", "C", "C", "C", "C", "C", "C", "C", "C", "C", "C", "C", "C", "C", "C", "C", "C", "C", "C", "C", "C", "C", "C", "C", "C", "C", "C", "C", "C", "C", "C", "C", "C", "C", "C", "C", "C", "C", "C", "C", "C", "C", "C", "C", "C", "C", "C", "H", "H", "H", "H", "H", "H", "H", "H", "Rh", "Rh", "Rh", "Rh", "Rh", "Rh", "Rh", "Rh", "Rh", "Rh", "Rh", "Rh", "Rh", "Rh", "Rh", "Rh", "Rh", "Rh", "Rh", "Rh", "Rh", "Rh", "Rh", "Rh", "Rh", "Rh", "Rh", "Rh", "Rh", "Rh", "Rh", "Rh"], "cartesian_positions_angstrom": [[0.645, 0.511, -16.194], [3.162, 0.511, -16.194], [1.891, 4.872, -16.195], [4.408, 4.872, -16.195], [1.895, 2.499, -14.985], [0.639, 6.86, -14.985], [3.157, 6.86, -14.985], [4.413, 2.499, -14.985], [4.427, 0.152, -13.904], [1.909, 0.152, -13.904], [3.145, 4.513, -13.905], [0.627, 4.513, -13.905], [5.044, 0.011, -11.624], [2.519, 8.717, -11.624], [2.526, 4.357, -11.616], [0.014, 4.365, -11.618], [3.785, 6.548, -11.608], [1.263, 6.553, -11.611], [3.787, 2.181, -11.611], [1.255, 2.205, -11.617], [3.783, 6.543, -10.506], [1.262, 6.544, -10.508], [5.036, 8.726, -10.508], [3.782, 2.184, -10.509], [1.262, 2.187, -10.514], [2.52, 8.72, -10.508], [2.526, 4.36, -10.5], [0.01, 4.365, -10.503], [3.778, 0.73, -10.024], [1.263, 0.732, -10.028], [2.523, 2.906, -10.024], [1.267, 5.089, -10.022], [3.785, 5.088, -10.025], [5.04, 7.274, -10.022], [2.522, 7.268, -10.02], [5.041, 2.911, -10.028], [2.521, 2.905, -8.478], [3.78, 0.728, -8.476], [1.26, 0.726, -8.48], [1.262, 5.089, -8.475], [3.779, 5.092, -8.479], [5.04, 7.272, -8.476], [5.04, 2.908, -8.481], [2.519, 7.27, -8.473], [1.264, 3.636, -7.964], [3.78, 3.638, -7.967], [5.04, 1.454, -7.966], [2.52, 5.815, -7.964], [5.038, 5.817, -7.968], [1.261, 7.998, -7.963], [3.78, 7.996, -7.963], [2.518, 1.452, -7.969], [1.263, 3.636, -6.421], [3.779, 3.636, -6.424], [2.522, 5.815, -6.422], [5.037, 1.457, -6.423], [1.264, 7.996, -6.419], [3.779, 7.995, -6.42], [5.04, 5.813, -6.423], [2.519, 1.457, -6.425], [2.522, 4.361, -5.909], [5.038, 4.359, -5.91], [1.26, 2.183, -5.911], [3.782, 6.542, -5.906], [0.002, 0.003, -5.908], [1.263, 6.541, -5.907], [3.778, 2.183, -5.913], [2.524, 8.726, -5.909], [2.52, 4.361, -4.369], [0.002, 0.001, -4.368], [0.001, 4.362, -4.371], [1.26, 2.182, -4.37], [3.781, 6.543, -4.366], [3.777, 2.182, -4.373], [1.262, 6.542, -4.364], [2.521, 0.003, -4.368], [3.778, 5.088, -3.858], [1.26, 5.086, -3.856], [0.003, 7.272, -3.856], [3.782, 0.73, -3.855], [2.522, 7.27, -3.853], [1.259, 0.728, -3.856], [0.0, 2.909, -3.857], [2.52, 2.908, -3.857], [3.777, 5.088, -2.313], [1.259, 5.088, -2.313], [0.0, 7.268, -2.313], [3.777, 0.727, -2.313], [2.518, 7.268, -2.313], [1.259, 0.727, -2.313], [0.0, 2.907, -2.313], [2.518, 2.907, -2.313], [0.0, 5.814, -1.799], [2.518, 5.814, -1.799], [1.259, 7.995, -1.799], [0.0, 1.454, -1.799], [3.777, 7.995, -1.799], [2.518, 1.454, -1.799], [1.259, 3.634, -1.799], [3.777, 3.634, -1.799], [0.0, 5.814, -0.257], [2.518, 5.814, -0.257], [1.259, 7.995, -0.257], [0.0, 1.454, -0.257], [3.777, 7.995, -0.257], [2.518, 1.454, -0.257], [1.259, 3.634, -0.257], [3.777, 3.634, -0.257], [1.259, 6.541, 0.257], [3.777, 6.541, 0.257], [2.518, 8.722, 0.257], [1.259, 2.18, 0.257], [0.0, 0.0, 0.257], [3.777, 2.18, 0.257], [2.518, 4.361, 0.257], [0.0, 4.361, 0.257], [1.259, 6.541, 1.799], [3.777, 6.541, 1.799], [2.518, 8.722, 1.799], [1.259, 2.18, 1.799], [0.0, 0.0, 1.799], [3.777, 2.18, 1.799], [2.518, 4.361, 1.799], [0.0, 4.361, 1.799], [2.518, 7.268, 2.313], [0.0, 7.268, 2.313], [3.777, 0.727, 2.313], [2.518, 2.907, 2.313], [1.259, 0.727, 2.313], [0.0, 2.907, 2.313], [3.777, 5.088, 2.313], [1.259, 5.088, 2.313], [2.518, 7.268, 3.857], [-0.001, 7.268, 3.855], [3.775, 0.726, 3.857], [2.519, 2.907, 3.856], [1.26, 0.73, 3.855], [-0.0, 2.908, 3.856], [3.778, 5.085, 3.856], [1.259, 5.087, 3.855], [3.777, 7.993, 4.371], [2.519, 5.813, 4.367], [3.777, 3.632, 4.374], [2.518, 1.454, 4.372], [5.035, 1.454, 4.369], [1.26, 3.634, 4.366], [1.257, 7.997, 4.362], [0.0, 5.814, 4.367], [3.778, 7.996, 5.91], [2.513, 5.813, 5.908], [3.776, 3.635, 5.915], [5.037, 1.453, 5.91], [2.518, 1.455, 5.914], [1.26, 3.634, 5.907], [1.261, 7.991, 5.903], [5.035, 5.815, 5.908], [0.003, 4.36, 6.423], [0.004, 8.719, 6.42], [3.78, 2.18, 6.422], [3.773, 6.542, 6.417], [1.258, 6.541, 6.427], [1.258, 2.182, 6.423], [2.517, 8.719, 6.42], [2.517, 4.361, 6.423], [5.033, -0.002, 7.971], [5.035, 4.356, 7.975], [3.775, 2.18, 7.972], [3.775, 6.542, 7.968], [1.261, 2.184, 7.972], [1.259, 6.546, 7.977], [2.517, 0.005, 7.971], [2.518, 4.363, 7.976], [1.258, 5.09, 8.447], [3.776, 0.728, 8.455], [3.781, 5.089, 8.451], [1.255, 0.73, 8.447], [2.519, 7.273, 8.454], [-0.0, 2.903, 8.46], [2.52, 2.909, 8.46], [5.032, 7.266, 8.458], [2.521, 7.277, 9.556], [0.001, 2.9, 9.562], [3.78, 0.732, 9.569], [2.523, 2.911, 9.563], [1.259, 5.09, 9.566], [1.255, 0.731, 9.561], [3.784, 5.087, 9.57], [5.032, 7.254, 9.56], [1.568, 4.94, 11.815], [4.086, 4.94, 11.816], [2.847, 0.575, 11.827], [0.329, 0.574, 11.827], [4.095, 2.592, 12.898], [1.577, 2.592, 12.898], [2.834, 6.952, 12.903], [0.316, 6.952, 12.903], [2.83, 4.581, 14.106], [0.312, 4.581, 14.106], [4.099, 0.22, 14.111], [1.581, 0.22, 14.111], [2.835, 2.232, 15.31], [0.317, 2.232, 15.31], [1.574, 6.591, 15.312], [4.092, 6.591, 15.312], [1.575, 4.24, 16.457], [4.092, 4.24, 16.457], [0.316, 8.601, 16.457], [2.834, 8.601, 16.457], [0.315, 6.243, 17.655], [2.833, 6.243, 17.655], [4.092, 1.882, 17.654], [1.574, 1.882, 17.654], [4.092, 8.245, 18.85], [1.574, 8.245, 18.85], [2.833, 3.884, 18.85], [0.315, 3.884, 18.85], [2.831, 1.532, 19.998], [0.314, 1.532, 19.998], [1.575, 5.893, 19.999], [4.093, 5.893, 19.999]]}, "structure_relaxed_in_r2scan": {"lattice_angstrom": [[5.035, 0.0, 0.0], [0.0, 8.722, 0.0], [2.179, -1.287, 37.316]], "species": ["Rh", "Rh", "Rh", "Rh", "Rh", "Rh", "Rh", "Rh", "Rh", "Rh", "Rh", "Rh", "H", "H", "H", "H", "H", "H", "H", "H", "C", "C", "C", "C", "C", "C", "C", "C", "C", "C", "C", "C", "C", "C", "C", "C", "C", "C", "C", "C", "C", "C", "C", "C", "C", "C", "C", "C", "C", "C", "C", "C", "C", "C", "C", "C", "C", "C", "C", "C", "C", "C", "C", "C", "C", "C", "C", "C", "C", "C", "C", "C", "C", "C", "C", "C", "C", "C", "C", "C", "C", "C", "C", "C", "C", "C", "C", "C", "C", "C", "C", "C", "C", "C", "C", "C", "C", "C", "C", "C", "C", "C", "C", "C", "C", "C", "C", "C", "C", "C", "C", "C", "C", "C", "C", "C", "C", "C", "C", "C", "C", "C", "C", "C", "C", "C", "C", "C", "C", "C", "C", "C", "C", "C", "C", "C", "C", "C", "C", "C", "C", "C", "C", "C", "C", "C", "C", "C", "C", "C", "C", "C", "C", "C", "C", "C", "C", "C", "C", "C", "C", "C", "C", "C", "C", "C", "C", "C", "C", "C", "C", "C", "C", "C", "C", "C", "C", "C", "C", "C", "H", "H", "H", "H", "H", "H", "H", "H", "Rh", "Rh", "Rh", "Rh", "Rh", "Rh", "Rh", "Rh", "Rh", "Rh", "Rh", "Rh", "Rh", "Rh", "Rh", "Rh", "Rh", "Rh", "Rh", "Rh", "Rh", "Rh", "Rh", "Rh", "Rh", "Rh", "Rh", "Rh", "Rh", "Rh", "Rh", "Rh"], "cartesian_positions_angstrom": [[0.66, 0.494, -16.148], [3.178, 0.494, -16.148], [1.912, 4.855, -16.148], [4.429, 4.855, -16.148], [1.913, 2.483, -14.916], [0.659, 6.844, -14.916], [3.176, 6.844, -14.916], [4.43, 2.483, -14.916], [4.44, 0.152, -13.854], [1.922, 0.152, -13.854], [3.167, 4.513, -13.855], [0.649, 4.513, -13.855], [5.04, 0.009, -11.632], [2.529, 8.722, -11.631], [2.51, 4.362, -11.632], [-0.004, 4.361, -11.63], [3.772, 6.544, -11.624], [1.264, 6.545, -11.621], [3.779, 2.176, -11.628], [1.261, 2.177, -11.624], [3.776, 6.542, -10.52], [1.26, 6.541, -10.516], [5.036, 8.721, -10.511], [3.777, 2.18, -10.523], [1.259, 2.18, -10.52], [2.518, 8.72, -10.509], [2.519, 4.359, -10.511], [0.002, 4.358, -10.508], [3.778, 0.727, -10.034], [1.26, 0.727, -10.032], [2.519, 2.905, -10.034], [1.261, 5.088, -10.029], [3.776, 5.088, -10.03], [5.035, 7.266, -10.034], [2.518, 7.266, -10.033], [5.036, 2.902, -10.029], [2.519, 2.909, -8.482], [3.777, 0.726, -8.48], [1.261, 0.726, -8.479], [1.262, 5.088, -8.476], [3.777, 5.088, -8.478], [5.036, 7.267, -8.482], [5.036, 2.907, -8.476], [2.519, 7.268, -8.48], [1.26, 3.634, -7.964], [3.778, 3.636, -7.966], [5.036, 1.453, -7.967], [2.519, 5.815, -7.967], [5.036, 5.814, -7.964], [1.26, 7.993, -7.965], [3.778, 7.994, -7.969], [2.52, 1.454, -7.967], [1.259, 3.632, -6.422], [3.778, 3.635, -6.423], [2.518, 5.813, -6.422], [5.04, 1.454, -6.42], [1.257, 7.996, -6.421], [3.778, 7.996, -6.424], [5.035, 5.815, -6.42], [2.518, 1.456, -6.424], [2.517, 4.358, -5.91], [5.037, 4.36, -5.911], [1.262, 2.182, -5.905], [3.775, 6.542, -5.909], [0.0, 0.001, -5.906], [1.259, 6.542, -5.909], [3.778, 2.181, -5.909], [2.517, 8.723, -5.909], [2.516, 4.359, -4.368], [-0.002, -0.001, -4.365], [-0.001, 4.361, -4.368], [1.257, 2.179, -4.364], [3.775, 6.542, -4.367], [3.775, 2.179, -4.366], [1.256, 6.542, -4.366], [2.517, -0.003, -4.366], [3.775, 5.087, -3.855], [1.258, 5.087, -3.856], [-0.003, 7.267, -3.852], [3.774, 0.724, -3.855], [2.516, 7.267, -3.854], [1.259, 0.724, -3.855], [-0.002, 2.908, -3.855], [2.517, 2.907, -3.854], [3.777, 5.088, -2.313], [1.259, 5.088, -2.313], [0.0, 7.268, -2.313], [3.777, 0.727, -2.313], [2.518, 7.268, -2.313], [1.259, 0.727, -2.313], [0.0, 2.907, -2.313], [2.518, 2.907, -2.313], [0.0, 5.814, -1.799], [2.518, 5.814, -1.799], [1.259, 7.995, -1.799], [0.0, 1.454, -1.799], [3.777, 7.995, -1.799], [2.518, 1.454, -1.799], [1.259, 3.634, -1.799], [3.777, 3.634, -1.799], [0.0, 5.814, -0.257], [2.518, 5.814, -0.257], [1.259, 7.995, -0.257], [0.0, 1.454, -0.257], [3.777, 7.995, -0.257], [2.518, 1.454, -0.257], [1.259, 3.634, -0.257], [3.777, 3.634, -0.257], [1.259, 6.541, 0.257], [3.777, 6.541, 0.257], [2.518, 8.722, 0.257], [1.259, 2.18, 0.257], [0.0, 0.0, 0.257], [3.777, 2.18, 0.257], [2.518, 4.361, 0.257], [0.0, 4.361, 0.257], [1.259, 6.541, 1.799], [3.777, 6.541, 1.799], [2.518, 8.722, 1.799], [1.259, 2.18, 1.799], [0.0, 0.0, 1.799], [3.777, 2.18, 1.799], [2.518, 4.361, 1.799], [0.0, 4.361, 1.799], [2.518, 7.268, 2.313], [0.0, 7.268, 2.313], [3.777, 0.727, 2.313], [2.518, 2.907, 2.313], [1.259, 0.727, 2.313], [0.0, 2.907, 2.313], [3.777, 5.088, 2.313], [1.259, 5.088, 2.313], [2.52, 7.265, 3.855], [-0.0, 7.267, 3.854], [3.776, 0.727, 3.856], [2.518, 2.906, 3.855], [1.259, 0.724, 3.854], [-0.001, 2.908, 3.854], [3.776, 5.086, 3.854], [1.26, 5.086, 3.853], [3.778, 7.993, 4.368], [2.518, 5.812, 4.368], [3.776, 3.633, 4.366], [2.516, 1.454, 4.37], [5.036, 1.455, 4.369], [1.259, 3.632, 4.366], [1.26, 7.991, 4.368], [0.0, 5.813, 4.367], [3.777, 7.994, 5.912], [2.52, 5.808, 5.911], [3.778, 3.63, 5.909], [5.035, 1.452, 5.912], [2.518, 1.452, 5.911], [1.259, 3.63, 5.911], [1.258, 7.994, 5.913], [5.041, 5.807, 5.91], [0.0, 4.355, 6.424], [-0.0, 8.722, 6.421], [3.776, 2.176, 6.423], [3.781, 6.537, 6.419], [1.262, 6.539, 6.422], [1.259, 2.176, 6.419], [2.517, 8.721, 6.421], [2.52, 4.354, 6.422], [5.034, -0.002, 7.97], [5.037, 4.354, 7.977], [3.778, 2.178, 7.975], [3.779, 6.542, 7.973], [1.26, 2.177, 7.971], [1.262, 6.542, 7.975], [2.519, -0.004, 7.972], [2.519, 4.354, 7.976], [1.261, 5.086, 8.452], [3.776, 0.724, 8.451], [3.778, 5.088, 8.45], [1.259, 0.723, 8.449], [2.521, 7.266, 8.462], [0.002, 2.9, 8.461], [2.519, 2.9, 8.463], [5.038, 7.268, 8.458], [2.519, 7.263, 9.567], [0.001, 2.901, 9.566], [3.781, 0.726, 9.569], [2.52, 2.9, 9.567], [1.257, 5.083, 9.574], [1.266, 0.717, 9.567], [3.777, 5.088, 9.571], [5.039, 7.262, 9.562], [1.572, 4.926, 11.787], [4.09, 4.926, 11.787], [2.841, 0.567, 11.794], [0.323, 0.567, 11.794], [4.097, 2.596, 12.852], [1.579, 2.596, 12.852], [2.834, 6.957, 12.85], [0.316, 6.957, 12.85], [2.834, 4.586, 14.082], [0.316, 4.586, 14.082], [4.097, 0.223, 14.086], [1.58, 0.223, 14.086], [2.836, 2.231, 15.275], [0.318, 2.231, 15.275], [1.576, 6.591, 15.275], [4.094, 6.591, 15.275], [1.576, 4.247, 16.419], [4.094, 4.246, 16.419], [0.319, 8.607, 16.42], [2.837, 8.607, 16.42], [0.318, 6.256, 17.626], [2.836, 6.256, 17.626], [4.094, 1.896, 17.626], [1.577, 1.896, 17.626], [4.096, 8.266, 18.831], [1.578, 8.267, 18.831], [2.834, 3.906, 18.831], [0.317, 3.906, 18.831], [2.835, 1.561, 19.976], [0.317, 1.561, 19.976], [1.577, 5.922, 19.976], [4.095, 5.922, 19.976]]}}, {"contact_face": "(311)", "contact_strains_percent": [-2.1, -6.3], "area_angstrom2": 43.9, "formula": "C176H16Rh44", "electron_barrier_eV": 4.61, "hole_barrier_eV": 0.69, "interface_energy_J_per_m2": 1.38, "k_mesh": [6, 4, 1], "largest_force_eV_per_angstrom": 0.32, "relaxation_settled": true, "thickest_mixed_layer_angstrom": 0.0, "contact_atoms": 44, "contact_atoms_over_3.6_angstrom_from_the_semiconductors": 36, "structure_from_the_learned_potential": {"lattice_angstrom": [[5.035, 0.0, 0.0], [0.0, 8.722, 0.0], [1.217, 3.197, 39.456]], "species": ["Rh", "Rh", "Rh", "Rh", "Rh", "Rh", "Rh", "Rh", "Rh", "Rh", "Rh", "Rh", "H", "H", "H", "H", "H", "H", "H", "H", "C", "C", "C", "C", "C", "C", "C", "C", "C", "C", "C", "C", "C", "C", "C", "C", "C", "C", "C", "C", "C", "C", "C", "C", "C", "C", "C", "C", "C", "C", "C", "C", "C", "C", "C", "C", "C", "C", "C", "C", "C", "C", "C", "C", "C", "C", "C", "C", "C", "C", "C", "C", "C", "C", "C", "C", "C", "C", "C", "C", "C", "C", "C", "C", "C", "C", "C", "C", "C", "C", "C", "C", "C", "C", "C", "C", "C", "C", "C", "C", "C", "C", "C", "C", "C", "C", "C", "C", "C", "C", "C", "C", "C", "C", "C", "C", "C", "C", "C", "C", "C", "C", "C", "C", "C", "C", "C", "C", "C", "C", "C", "C", "C", "C", "C", "C", "C", "C", "C", "C", "C", "C", "C", "C", "C", "C", "C", "C", "C", "C", "C", "C", "C", "C", "C", "C", "C", "C", "C", "C", "C", "C", "C", "C", "C", "C", "C", "C", "C", "C", "C", "C", "C", "C", "C", "C", "C", "C", "C", "C", "C", "C", "C", "C", "C", "C", "C", "C", "C", "C", "C", "C", "C", "C", "C", "C", "H", "H", "H", "H", "H", "H", "H", "H", "Rh", "Rh", "Rh", "Rh", "Rh", "Rh", "Rh", "Rh", "Rh", "Rh", "Rh", "Rh", "Rh", "Rh", "Rh", "Rh", "Rh", "Rh", "Rh", "Rh", "Rh", "Rh", "Rh", "Rh", "Rh", "Rh", "Rh", "Rh", "Rh", "Rh", "Rh", "Rh"], "cartesian_positions_angstrom": [[3.175, 4.045, -16.202], [0.657, 4.045, -16.202], [1.903, 8.406, -16.202], [4.421, 8.406, -16.202], [1.908, 2.058, -14.987], [4.425, 2.058, -14.987], [3.168, 6.418, -14.988], [0.65, 6.418, -14.988], [1.92, 4.401, -13.911], [4.438, 4.401, -13.911], [3.158, 8.761, -13.912], [0.64, 8.761, -13.912], [2.521, 8.721, -11.621], [0.01, 8.724, -11.613], [3.772, 6.546, -11.612], [0.001, 4.368, -11.616], [2.517, 4.367, -11.619], [1.254, 2.188, -11.614], [3.783, 2.185, -11.617], [1.251, 6.552, -11.609], [1.256, 2.181, -10.511], [3.78, 6.545, -10.509], [3.78, 2.181, -10.514], [1.256, 6.544, -10.506], [2.519, 0.002, -10.505], [0.003, -0.001, -10.497], [2.514, 4.365, -10.503], [5.033, 4.363, -10.5], [1.259, 0.729, -10.024], [3.781, 0.728, -10.024], [3.778, 5.09, -10.022], [-0.0, 2.909, -10.026], [2.52, 7.268, -10.024], [1.254, 5.09, -10.021], [0.002, 7.269, -10.019], [2.518, 2.906, -10.025], [0.003, 2.907, -8.477], [2.52, 2.906, -8.475], [3.781, 0.721, -8.475], [1.262, 0.723, -8.475], [0.003, 7.27, -8.472], [3.777, 5.092, -8.473], [2.52, 7.266, -8.475], [1.262, 5.093, -8.471], [3.778, 7.992, -7.961], [0.001, 5.816, -7.962], [2.521, 5.815, -7.957], [1.263, 7.993, -7.964], [2.522, 1.451, -7.962], [0.002, 1.454, -7.96], [3.78, 3.638, -7.961], [1.261, 3.637, -7.963], [3.78, 7.992, -6.421], [0.003, 5.818, -6.421], [1.26, 7.992, -6.425], [2.522, 5.818, -6.418], [2.521, 1.452, -6.42], [5.041, 1.452, -6.416], [1.262, 3.637, -6.42], [3.779, 3.635, -6.418], [2.521, 4.364, -5.903], [3.78, 2.181, -5.904], [2.519, -0.004, -5.908], [0.002, 4.366, -5.905], [1.264, 2.182, -5.906], [1.262, 6.541, -5.906], [5.039, 8.717, -5.906], [3.782, 6.541, -5.906], [1.26, 2.18, -4.368], [0.001, 4.362, -4.366], [2.518, 4.363, -4.365], [5.036, 8.72, -4.367], [3.778, 2.18, -4.366], [3.777, 6.544, -4.369], [2.518, -0.002, -4.37], [1.262, 6.543, -4.369], [3.778, 5.09, -3.855], [1.259, 5.089, -3.854], [0.001, 7.265, -3.852], [3.776, 0.726, -3.853], [2.52, 7.269, -3.851], [1.26, 0.726, -3.853], [0.0, 2.909, -3.853], [2.519, 2.909, -3.851], [3.777, 5.088, -2.313], [1.259, 5.088, -2.313], [0.0, 7.268, -2.313], [3.777, 0.727, -2.313], [2.518, 7.268, -2.313], [1.259, 0.727, -2.313], [0.0, 2.907, -2.313], [2.518, 2.907, -2.313], [0.0, 5.814, -1.799], [2.518, 5.814, -1.799], [1.259, 7.995, -1.799], [0.0, 1.454, -1.799], [3.777, 7.995, -1.799], [2.518, 1.454, -1.799], [1.259, 3.634, -1.799], [3.777, 3.634, -1.799], [0.0, 5.814, -0.257], [2.518, 5.814, -0.257], [1.259, 7.995, -0.257], [0.0, 1.454, -0.257], [3.777, 7.995, -0.257], [2.518, 1.454, -0.257], [1.259, 3.634, -0.257], [3.777, 3.634, -0.257], [1.259, 6.541, 0.257], [3.777, 6.541, 0.257], [2.518, 8.722, 0.257], [1.259, 2.18, 0.257], [0.0, 0.0, 0.257], [3.777, 2.18, 0.257], [2.518, 4.361, 0.257], [0.0, 4.361, 0.257], [1.259, 6.541, 1.799], [3.777, 6.541, 1.799], [2.518, 8.722, 1.799], [1.259, 2.18, 1.799], [0.0, 0.0, 1.799], [3.777, 2.18, 1.799], [2.518, 4.361, 1.799], [0.0, 4.361, 1.799], [2.518, 7.268, 2.313], [0.0, 7.268, 2.313], [3.777, 0.727, 2.313], [2.518, 2.907, 2.313], [1.259, 0.727, 2.313], [0.0, 2.907, 2.313], [3.777, 5.088, 2.313], [1.259, 5.088, 2.313], [2.517, 7.27, 3.854], [-0.0, 7.269, 3.853], [3.775, 0.724, 3.853], [2.517, 2.908, 3.852], [1.26, 0.723, 3.854], [0.002, 2.908, 3.852], [3.774, 5.087, 3.853], [1.257, 5.087, 3.852], [1.258, 7.991, 4.367], [-0.002, 5.814, 4.365], [3.778, 3.633, 4.362], [2.518, 1.454, 4.366], [1.26, 3.635, 4.367], [2.516, 5.815, 4.361], [3.776, 7.992, 4.367], [-0.0, 1.453, 4.362], [3.78, 3.632, 5.899], [2.512, 1.454, 5.904], [-0.002, 5.814, 5.904], [1.259, 7.993, 5.904], [-0.001, 1.454, 5.902], [1.255, 3.636, 5.904], [2.516, 5.808, 5.899], [3.778, 7.991, 5.906], [3.773, 2.18, 6.417], [-0.003, 4.361, 6.417], [1.261, 6.539, 6.413], [0.0, 8.721, 6.414], [2.519, 4.354, 6.412], [1.256, 2.185, 6.42], [2.519, -0.002, 6.414], [3.772, 6.537, 6.415], [3.776, 2.176, 7.96], [5.035, 8.721, 7.956], [2.516, 4.359, 7.952], [5.034, 4.364, 7.958], [1.256, 6.539, 7.954], [2.513, 8.715, 7.956], [1.259, 2.18, 7.96], [3.778, 6.536, 7.957], [3.773, 0.721, 8.469], [1.259, 0.727, 8.471], [2.517, 7.259, 8.467], [-0.0, 7.266, 8.468], [1.26, 5.086, 8.464], [5.035, 2.909, 8.464], [3.771, 5.083, 8.467], [2.518, 2.908, 8.47], [2.516, 7.272, 10.016], [1.262, 0.727, 10.021], [5.037, 7.27, 10.017], [3.777, 0.726, 10.018], [0.003, 2.909, 10.01], [1.254, 5.088, 10.011], [2.516, 2.908, 10.017], [3.776, 5.084, 10.014], [2.513, 5.815, 10.48], [2.521, 1.456, 10.499], [0.002, 1.456, 10.493], [5.033, 5.815, 10.492], [3.777, 7.992, 10.502], [1.258, 3.637, 10.5], [3.778, 3.63, 10.503], [1.259, 7.995, 10.501], [3.776, 7.985, 11.604], [1.261, 3.635, 11.603], [3.778, 3.631, 11.606], [2.507, 5.828, 11.598], [1.257, 7.994, 11.603], [0.004, 1.453, 11.611], [2.519, 1.458, 11.617], [5.028, 5.825, 11.61], [1.888, 5.846, 13.878], [4.405, 5.846, 13.879], [3.123, 1.485, 13.879], [0.605, 1.485, 13.879], [1.874, 8.193, 14.957], [3.135, 3.832, 14.957], [0.617, 3.832, 14.957], [4.392, 8.193, 14.958], [3.138, 6.204, 16.166], [1.866, 1.844, 16.166], [0.621, 6.204, 16.166], [4.384, 1.844, 16.166], [3.129, 8.555, 17.368], [0.612, 8.555, 17.368], [4.391, 4.194, 17.368], [1.873, 4.194, 17.368], [4.39, 6.545, 18.514], [1.872, 6.545, 18.514], [0.612, 2.184, 18.514], [3.13, 2.184, 18.514], [0.612, 4.543, 19.711], [3.129, 4.543, 19.711], [1.87, 0.182, 19.711], [4.388, 0.182, 19.711], [1.869, 2.54, 20.906], [4.387, 2.54, 20.906], [3.129, 6.9, 20.906], [0.611, 6.9, 20.906], [3.13, 0.531, 22.056], [0.612, 0.531, 22.056], [4.386, 4.892, 22.056], [1.868, 4.892, 22.056]]}, "structure_relaxed_in_r2scan": {"lattice_angstrom": [[5.035, 0.0, 0.0], [0.0, 8.722, 0.0], [1.23, 3.173, 39.402]], "species": ["Rh", "Rh", "Rh", "Rh", "Rh", "Rh", "Rh", "Rh", "Rh", "Rh", "Rh", "Rh", "H", "H", "H", "H", "H", "H", "H", "H", "C", "C", "C", "C", "C", "C", "C", "C", "C", "C", "C", "C", "C", "C", "C", "C", "C", "C", "C", "C", "C", "C", "C", "C", "C", "C", "C", "C", "C", "C", "C", "C", "C", "C", "C", "C", "C", "C", "C", "C", "C", "C", "C", "C", "C", "C", "C", "C", "C", "C", "C", "C", "C", "C", "C", "C", "C", "C", "C", "C", "C", "C", "C", "C", "C", "C", "C", "C", "C", "C", "C", "C", "C", "C", "C", "C", "C", "C", "C", "C", "C", "C", "C", "C", "C", "C", "C", "C", "C", "C", "C", "C", "C", "C", "C", "C", "C", "C", "C", "C", "C", "C", "C", "C", "C", "C", "C", "C", "C", "C", "C", "C", "C", "C", "C", "C", "C", "C", "C", "C", "C", "C", "C", "C", "C", "C", "C", "C", "C", "C", "C", "C", "C", "C", "C", "C", "C", "C", "C", "C", "C", "C", "C", "C", "C", "C", "C", "C", "C", "C", "C", "C", "C", "C", "C", "C", "C", "C", "C", "C", "C", "C", "C", "C", "C", "C", "C", "C", "C", "C", "C", "C", "C", "C", "C", "C", "H", "H", "H", "H", "H", "H", "H", "H", "Rh", "Rh", "Rh", "Rh", "Rh", "Rh", "Rh", "Rh", "Rh", "Rh", "Rh", "Rh", "Rh", "Rh", "Rh", "Rh", "Rh", "Rh", "Rh", "Rh", "Rh", "Rh", "Rh", "Rh", "Rh", "Rh", "Rh", "Rh", "Rh", "Rh", "Rh", "Rh"], "cartesian_positions_angstrom": [[3.159, 4.035, -16.156], [0.641, 4.035, -16.156], [1.893, 8.395, -16.156], [4.411, 8.395, -16.156], [1.895, 2.046, -14.924], [4.412, 2.045, -14.924], [3.158, 6.406, -14.924], [0.64, 6.406, -14.924], [1.903, 4.376, -13.861], [4.42, 4.375, -13.862], [3.149, 8.736, -13.862], [0.632, 8.736, -13.862], [2.514, 8.725, -11.63], [0.004, 8.723, -11.629], [3.775, 6.542, -11.626], [-0.005, 4.37, -11.624], [2.503, 4.371, -11.629], [1.254, 2.187, -11.623], [3.782, 2.175, -11.628], [1.248, 6.546, -11.618], [1.254, 2.181, -10.519], [3.78, 6.54, -10.522], [3.779, 2.179, -10.524], [1.257, 6.54, -10.515], [2.517, 0.002, -10.512], [0.002, -0.003, -10.511], [2.51, 4.364, -10.511], [5.029, 4.359, -10.506], [1.255, 0.729, -10.031], [3.779, 0.728, -10.036], [3.771, 5.089, -10.031], [-0.003, 2.906, -10.029], [2.519, 7.265, -10.031], [1.25, 5.088, -10.031], [0.0, 7.266, -10.033], [2.517, 2.906, -10.034], [0.001, 2.906, -8.48], [2.521, 2.909, -8.481], [3.778, 0.725, -8.485], [1.258, 0.727, -8.479], [0.0, 7.27, -8.482], [3.776, 5.087, -8.478], [2.518, 7.269, -8.477], [1.258, 5.088, -8.479], [3.778, 7.996, -7.967], [-0.0, 5.816, -7.97], [2.516, 5.814, -7.966], [1.258, 7.996, -7.969], [2.519, 1.454, -7.974], [-0.002, 1.452, -7.969], [3.779, 3.633, -7.968], [1.26, 3.633, -7.973], [3.775, 7.994, -6.426], [-0.001, 5.816, -6.428], [1.257, 7.994, -6.428], [2.519, 5.813, -6.423], [2.517, 1.454, -6.431], [5.036, 1.455, -6.427], [1.259, 3.632, -6.432], [3.774, 3.631, -6.427], [2.515, 4.36, -5.912], [3.775, 2.178, -5.912], [2.515, 0.001, -5.914], [-0.0, 4.36, -5.915], [1.259, 2.181, -5.913], [1.259, 6.54, -5.914], [5.034, 8.722, -5.918], [3.776, 6.541, -5.911], [1.264, 2.183, -4.371], [0.003, 4.362, -4.371], [2.518, 4.357, -4.372], [5.034, 8.722, -4.374], [3.775, 2.181, -4.371], [3.776, 6.542, -4.369], [2.518, -0.001, -4.371], [1.264, 6.541, -4.37], [3.775, 5.084, -3.858], [1.263, 5.086, -3.858], [0.002, 7.266, -3.858], [3.775, 0.728, -3.855], [2.519, 7.269, -3.854], [1.259, 0.728, -3.856], [0.0, 2.906, -3.858], [2.52, 2.908, -3.853], [3.777, 5.088, -2.313], [1.259, 5.088, -2.313], [0.0, 7.268, -2.313], [3.777, 0.727, -2.313], [2.518, 7.268, -2.313], [1.259, 0.727, -2.313], [0.0, 2.907, -2.313], [2.518, 2.907, -2.313], [0.0, 5.814, -1.799], [2.518, 5.814, -1.799], [1.259, 7.995, -1.799], [0.0, 1.454, -1.799], [3.777, 7.995, -1.799], [2.518, 1.454, -1.799], [1.259, 3.634, -1.799], [3.777, 3.634, -1.799], [0.0, 5.814, -0.257], [2.518, 5.814, -0.257], [1.259, 7.995, -0.257], [0.0, 1.454, -0.257], [3.777, 7.995, -0.257], [2.518, 1.454, -0.257], [1.259, 3.634, -0.257], [3.777, 3.634, -0.257], [1.259, 6.541, 0.257], [3.777, 6.541, 0.257], [2.518, 8.722, 0.257], [1.259, 2.18, 0.257], [0.0, 0.0, 0.257], [3.777, 2.18, 0.257], [2.518, 4.361, 0.257], [0.0, 4.361, 0.257], [1.259, 6.541, 1.799], [3.777, 6.541, 1.799], [2.518, 8.722, 1.799], [1.259, 2.18, 1.799], [0.0, 0.0, 1.799], [3.777, 2.18, 1.799], [2.518, 4.361, 1.799], [0.0, 4.361, 1.799], [2.518, 7.268, 2.313], [0.0, 7.268, 2.313], [3.777, 0.727, 2.313], [2.518, 2.907, 2.313], [1.259, 0.727, 2.313], [0.0, 2.907, 2.313], [3.777, 5.088, 2.313], [1.259, 5.088, 2.313], [2.519, 7.268, 3.857], [-0.002, 7.269, 3.859], [3.778, 0.731, 3.857], [2.52, 2.909, 3.856], [1.258, 0.731, 3.856], [0.005, 2.91, 3.855], [3.774, 5.087, 3.853], [1.26, 5.088, 3.855], [1.259, 7.998, 4.362], [-0.002, 5.812, 4.364], [3.78, 3.636, 4.367], [2.518, 1.455, 4.364], [1.262, 3.637, 4.371], [2.518, 5.814, 4.362], [3.775, 8.0, 4.365], [0.001, 1.458, 4.366], [3.779, 3.63, 5.91], [2.516, 1.454, 5.905], [0.004, 5.814, 5.909], [1.265, 7.993, 5.905], [-0.001, 1.449, 5.908], [1.261, 3.634, 5.914], [2.52, 5.81, 5.904], [3.776, 7.994, 5.908], [3.775, 2.176, 6.425], [0.001, 4.361, 6.426], [1.264, 6.54, 6.419], [0.004, 8.715, 6.419], [2.521, 4.359, 6.425], [1.256, 2.178, 6.425], [2.519, 0.003, 6.422], [3.777, 6.539, 6.42], [3.778, 2.184, 7.967], [5.033, 8.723, 7.961], [2.52, 4.368, 7.966], [5.037, 4.362, 7.968], [1.26, 6.541, 7.962], [2.517, 8.724, 7.965], [1.262, 2.183, 7.967], [3.779, 6.536, 7.962], [3.777, 0.73, 8.474], [1.256, 0.728, 8.474], [2.52, 7.268, 8.472], [0.001, 7.269, 8.472], [1.259, 5.089, 8.472], [5.038, 2.908, 8.477], [3.779, 5.086, 8.477], [2.519, 2.914, 8.471], [2.521, 7.266, 10.026], [1.264, 0.718, 10.028], [5.041, 7.268, 10.025], [3.78, 0.724, 10.028], [0.007, 2.91, 10.029], [1.258, 5.093, 10.025], [2.52, 2.911, 10.023], [3.778, 5.09, 10.028], [2.517, 5.812, 10.502], [2.52, 1.455, 10.5], [0.008, 1.453, 10.502], [5.034, 5.814, 10.502], [3.781, 7.99, 10.518], [1.264, 3.644, 10.519], [3.779, 3.638, 10.517], [1.264, 7.989, 10.517], [3.776, 7.986, 11.623], [1.264, 3.646, 11.623], [3.783, 3.639, 11.622], [2.517, 5.816, 11.624], [1.264, 7.994, 11.621], [-0.002, 1.446, 11.625], [2.508, 1.451, 11.623], [5.041, 5.811, 11.624], [1.876, 5.851, 13.866], [4.394, 5.851, 13.867], [3.119, 1.491, 13.866], [0.602, 1.491, 13.866], [1.866, 8.181, 14.93], [3.129, 3.821, 14.93], [0.612, 3.821, 14.93], [4.384, 8.182, 14.93], [3.131, 6.192, 16.161], [1.864, 1.831, 16.161], [0.613, 6.192, 16.161], [4.382, 1.831, 16.161], [3.126, 8.546, 17.353], [0.608, 8.546, 17.353], [4.386, 4.185, 17.353], [1.869, 4.185, 17.353], [4.387, 6.53, 18.499], [1.869, 6.53, 18.499], [0.608, 2.169, 18.498], [3.126, 2.169, 18.498], [0.609, 4.519, 19.704], [3.127, 4.519, 19.704], [1.868, 0.158, 19.704], [4.386, 0.158, 19.704], [1.867, 2.509, 20.91], [4.385, 2.509, 20.91], [3.128, 6.869, 20.91], [0.61, 6.869, 20.91], [3.127, 0.493, 22.056], [0.61, 0.493, 22.056], [4.385, 4.854, 22.056], [1.867, 4.854, 22.056]]}}], "run_times": ["structure search with the learned potential PET-MAD, 5 runs (104 to 236 atoms): 1,158 to 2,113 s each on 16 vCPUs (AMD EPYC, Intel Xeon).", "r²SCAN relaxation in our DFT code, 2 runs (220 to 236 atoms): 287 to 437 s each on 16 vCPUs (AMD EPYC, Intel Xeon).", "r²SCAN single point in our DFT code, 2 runs (220 to 236 atoms): 576 to 1,127 s each on 16 vCPUs (AMD EPYC, Intel Xeon)."]}